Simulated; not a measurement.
{"formula": "Na3Ag(CO3)2", "space_group": "C2/m", "property": "spin–orbit splittings at the band edges", "method": {"name": "r²SCAN with spin–orbit coupling", "program": "dft", "known_error": "In our tests on 11 semiconductors with no atom heavier than tellurium, r²SCAN's split-off energies were typically 5% under the measured ones (in Carrier and Wei, arXiv:cond-mat/0403409), while its gaps are usually too narrow, and its spin splittings have had only one test against measurement (Sakano et al., arXiv:1205.3005)."}, "notes": ["The bands, and so the gap, were made self-consistent with spin–orbit coupling, with no atom moved.", "The crystal has an inversion, which with time reversal keeps every level twofold, so no band's spins are split.", "The remaining notes are on the crystal's structure and ground state.", "r²SCAN puts Cu's and Ag's filled d levels too high, so such a compound's gap is typically 0.8 to 1.5 eV too narrow, and can close."], "structure": {"cell": {"a": 9.034, "b": 5.29, "c": 6.153, "beta": 106.85}, "sites": [["Na", "2a", 0, 0, 0], ["Na", "4i", 0.3307, 0, 0.7555], ["Ag", "2c", 0, 0, 0.5], ["C", "4i", 0.3463, 0, 0.2399], ["O", "4i", 0.2319, 0, 0.3236], ["O", "8j", 0.0951, 0.2906, 0.8053]], "relaxed_in": "r²SCAN", "starting_structure": "a calculated one, made by putting other elements into a structure from the Materials Project or the Crystallography Open Database and relaxing it with the learned potential PET-OMat"}, "values": {"r²SCAN_gap_without_the_coupling_eV": 2.78, "r²SCAN_gap_with_the_coupling_eV": 2.76, "valence_top_at": "Γ", "conduction_bottom_at": "Γ", "valence_spin_splitting_meV": 0, "valence_spin_splitting_coefficient_α_eV_Å": 0, "conduction_spin_splitting_meV": 0, "conduction_spin_splitting_coefficient_α_eV_Å": 0}, "ground_state": {"method": "r²SCAN", "program": "dft", "energy_above_hull_meV_per_atom": 49, "magnetic_order": "none"}, "notes_on_the_results": {"notes": ["Without the coupling, neither edge is a threefold level that lies clear of the other bands, so no split-off energy is given."]}, "run_times": {"this_property": ["r²SCAN+SOC single point with band energies (12 atoms, 75 k-points, with a search for the band edges over many further k-points): 17 s on 16 vCPUs (Intel Xeon)."]}}